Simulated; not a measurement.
{"film": "amorphous SiO₂ of low density", "guest": "Ca", "charge": "+2", "method": "Plane-wave PAW DFT in our DFT code, at Γ, in fixed periodic cells with one added atom of the guest. Many starts were proposed by a learned potential, and r²SCAN found every structure here, with a cutoff of 330 eV, coarse grids and a held total spin. Energies are single points at those structures, with a free spin and the program's search for lower electronic states, in r²SCAN, r²SCAN+rVV10 and PBEsol at 570 eV, and in HSE06 and DD-PBE0 at 510 eV. (The cutoffs are smooth, and the program's warnings quote their upper ends, 10% higher.) Another method may prefer another site, spin or path than r²SCAN's. DD-PBE0 is PBE0 with 1/ε∞ of exact exchange, here 0.51. A full shell with a wide gap was tested for a magnetic state only in r²SCAN. There is no spin–orbit coupling, and no thermal or zero-point term. A cell's highest filled and lowest empty Kohn–Sham levels are given where they lie at the guest, shifted for its images, which can put them outside the gap.", "cells": "The film is modelled by 5 periodic cells, with no surface, which were chosen from 12 for a low energy and a wide gap. Each was built from chosen groups, with no dangling bond, by Wooten, Winer and Weaire's bond switching on our own rough springs, at a chosen 1.8 g/cm³, so its chemistry is assumed, and a deposited film has more defects. The learned potential PET-MAD-S 1.6 then relaxed each, with or without a brief anneal, and kept whichever of 60 or more local disturbances lowered it, and r²SCAN+rVV10 relaxed it to zero stress. This record uses 2 of them.", "check_against_measurements": "This film and charge haven't been checked. In the method's main check, which it missed, singly charged ions' barriers in SiO₂ and As₂Se₃ were about a quarter too low. Six looser comparisons were from 56% too low to 31% too high, and four disputed or doubtful measurements were missed by factors of 2 to 9.", "known_errors": "Cells' barriers scatter by a median 21% of their mean. A missed chain leaves a barrier too high, and a missed site too low. Searched twice as hard from another seed, 11 barriers under 2.8 eV moved by a mean of 7% (37% at worst). Higher ones are usually too high: 11 moved by a mean of 12% (39% at worst), mostly downwards. The RPA, at r²SCAN's structures, differed from 113 full shells' barriers by a mean of 4%, and VASP's r²SCAN from 14 barriers by 1%. In cells four times as large, 9 barriers at charge +1 moved by a mean of 1.4%, and 3 other saddles weren't found again. Real films have rarer and deeper traps, and other defects, than a few small cells do.", "film_alone": {"atoms_in_a_cell": {"Si": 36, "O": 72}, "density_g_per_cm3": 1.97, "r²SCAN_permittivity_at_Γ_as_a_median_of_three_cells": {"static": 3.31, "optical": 1.98}, "gap_at_Γ_eV": {"r²SCAN": 6.48, "r²SCAN+rVV10": 6.36, "PBEsol": 5.73, "HSE06": 7.53, "DD-PBE0": 10.99}}, "definitions": "A cell's barrier is the highest top on the lowest chain of hops found that takes the guest from its lowest site to a site at least 10 Å away, and counts from the lowest site. The search, in r²SCAN, pulled the guest from the low sites in many directions, ran elastic bands between some of them, converged the saddles that mattered, and relaxed to both sides of each. The other methods were run only at the first site and r²SCAN's one or two highest tops, so they can miss their own highest. It's that atom's own barrier, with no field and no other defect. The charge is the whole cell's, and the barrier has no correction for its images. The film's strain energy is that of its atoms as they stand, with the guest taken away, over the untouched film. Its lasting change compares the last site with the first, each emptied and relaxed. Two of the film's atoms count as bonded up to 0.33 Å over their covalent radii's sum, unless both are Si, Ge, B or P and they share two or more N, O or C neighbours. A bond is listed as broken or made only if their distance also changes by over 0.5 Å, and a metal's contacts with metals, Si or Ge aren't listed.", "this_charge's_mean_energy_over_the_stablest_at_mid-gap_eV": {"r²SCAN": 0.0, "HSE06": 0.0}, "mean_barrier_eV": {"r²SCAN": 1.2, "r²SCAN+rVV10": 1.24, "PBEsol": 1.17, "HSE06": 1.15, "DD-PBE0": 1.28}, "methods_spread_percent_of_r²SCAN's": 11, "methods_agree_on_the_cells'_order": true, "rates": {"about": "log₁₀ of the rate a second of such a move, from each method's mean barrier, with an assumed prefactor of 10¹³ a second, no field, and the film and the charge unchanged. An error of 0.2 eV is 1.5 powers of ten at 400 °C.", "100 °C": {"r²SCAN": -3.2, "r²SCAN+rVV10": -3.7, "PBEsol": -2.8, "HSE06": -2.5, "DD-PBE0": -4.3, "r²SCAN's_slowest_and_fastest_cells": [-3.4, -2.9]}, "400 °C": {"r²SCAN": 4.0, "r²SCAN+rVV10": 3.7, "PBEsol": 4.2, "HSE06": 4.4, "DD-PBE0": 3.4, "r²SCAN's_slowest_and_fastest_cells": [3.9, 4.2]}}, "by_cell": {"cell 1": {"search": "196 pulls and 14 bands met 43 sites and 19 converged saddles, in 5,020 force calls, of which the last 3,674 gained little or nothing.", "barrier_eV": {"r²SCAN": 1.22, "r²SCAN+rVV10": 1.25, "PBEsol": 1.21, "HSE06": 1.2, "DD-PBE0": 1.35}, "r²SCAN": {"lowest_site": {"film's_bonds_changed": "none", "neighbours_Å": "O 2.34, O 2.37, O 2.40, O 2.44, O 2.48, O 2.57", "guest's_Bader_charge_e": 1.68, "cell's_moment_μB": 0, "film's_strain_energy_eV": 1.56, "atoms_within_3.6_Å_of_the_guest_xyz": "O -0.83 1.88 1.12; O 1.98 0.66 -1.13; O -0.26 0.52 -2.33; O 1.22 -1.61 1.38; O -2.35 -0.08 0.79; O -1.13 -2.21 0.66; Si 1.35 0.78 -2.67; Si 0.32 -2.94 0.93; Si -2.22 -1.46 1.64; Si -2.45 1.47 1.27; O 0.90 -3.39 -0.48; O 3.47 -0.52 0.67"}, "highest_top": {"distance_from_the_lowest_site_Å": 4.0, "film's_bonds_changed_since_then": "none", "neighbours_Å": "O 2.39, O 2.40, O 2.64, O 2.81", "guest's_Bader_charge_e": 1.76, "cell's_moment_μB": 0, "lowest_empty_level": {"over_the_film's_valence_edge_eV": 3.29, "share_on_the_guest": 0.81}, "film's_strain_energy_eV": 1.43, "atoms_within_3.6_Å_of_the_guest_xyz": "O -2.07 -1.01 0.64; O 0.27 1.69 1.67; O 1.22 2.26 -0.61; O 0.31 -0.67 2.72; Si 0.32 2.97 0.59; Si -0.33 0.84 2.98; O -0.88 -3.06 -0.42; O -1.18 3.00 -0.04; Si -2.33 -2.30 -0.39; O -1.90 0.63 2.64; O -1.21 1.95 -2.44; O -2.54 -1.61 -1.82; Si -2.84 -0.58 2.07"}, "hops": [{"top_eV": 1.19, "neighbours_at_the_top_Å": "O 2.29, O 2.42, O 2.47, O 2.49, O 2.88, O 3.00", "next_site_eV": 0.88, "neighbours_there_Å": "O 2.35, O 2.47, O 2.60, O 2.64, O 2.71, O 2.86", "guest_moves_Å": 3.6, "film's_largest_move_Å": 0.4, "lesser_sites_passed": 1}, {"top_eV": 1.22, "neighbours_at_the_top_Å": "O 2.39, O 2.40, O 2.64, O 2.81", "next_site_eV": 0.66, "neighbours_there_Å": "O 2.30, O 2.34, O 2.42, O 2.56, O 2.68", "guest_moves_Å": 3.5, "film's_largest_move_Å": 0.4}, {"top_eV": 0.96, "neighbours_at_the_top_Å": "O 2.27, O 2.30, O 2.46, O 2.53, O 2.56, O 2.64", "next_site_eV": 0.68, "neighbours_there_Å": "O 2.37, O 2.39, O 2.47, O 2.52, O 2.55, O 2.57, O 2.70", "guest_moves_Å": 3.7, "film's_largest_move_Å": 0.4, "lesser_sites_passed": 1}, {"top_eV": 1.03, "neighbours_at_the_top_Å": "O 2.25, O 2.29, O 2.39, O 2.41, O 2.80", "next_site_eV": 0.41, "neighbours_there_Å": "O 2.29, O 2.39, O 2.44, O 2.64, O 2.65", "guest_moves_Å": 2.9, "film's_largest_move_Å": 0.4}, {"top_eV": 1.16, "top_is": "a site with next to no barrier beside it", "neighbours_at_the_top_Å": "O 2.25, O 2.40, O 2.51, O 2.68", "next_site_eV": 0.63, "neighbours_there_Å": "O 2.46, O 2.48, O 2.56, O 2.62, O 2.77", "guest_moves_Å": 3.6, "film's_largest_move_Å": 0.7, "lesser_sites_passed": 4}, {"top_eV": 1.15, "neighbours_at_the_top_Å": "O 2.37, O 2.44, O 2.54, O 2.73", "next_site_eV": 0.59, "neighbours_there_Å": "O 2.32, O 2.33, O 2.42, O 2.43, O 2.49, O 2.78", "guest_moves_Å": 3.4, "film's_largest_move_Å": 0.3}], "film's_bonds_changed_at_the_end": "none", "lasting_change_in_the_film_eV": 0.0}}, "cell 2": {"search": "281 pulls and 11 bands met 41 sites and 13 converged saddles, in 6,642 force calls, of which the last 3,739 gained little or nothing.", "barrier_eV": {"r²SCAN": 1.17, "r²SCAN+rVV10": 1.22, "PBEsol": 1.13, "HSE06": 1.11, "DD-PBE0": 1.21}, "r²SCAN": {"lowest_site": {"film's_bonds_changed": "none", "neighbours_Å": "O 2.28, O 2.35, O 2.39, O 2.42, O 2.53, O 2.86", "guest's_Bader_charge_e": 1.69, "cell's_moment_μB": 0, "film's_strain_energy_eV": 1.46, "atoms_within_3.6_Å_of_the_guest_xyz": "O 1.56 1.36 -0.96; O -2.04 -1.16 -0.05; O 1.01 -0.04 2.17; O 0.69 -2.17 0.82; O -2.13 1.34 0.25; O -1.33 1.38 -2.13; Si 0.95 -1.68 2.39; Si -1.77 2.42 -0.94; Si -3.15 0.07 0.00; O -0.36 3.15 -0.65; O -0.65 -3.00 -1.21; Si 1.08 2.89 -1.39; O 2.72 -0.54 -1.99; Si 3.11 0.80 -1.22; O 1.66 2.44 1.76; Si 0.67 -3.38 -0.35; Si -2.17 -2.60 -0.90"}, "highest_top": {"distance_from_the_lowest_site_Å": 9.2, "film's_bonds_changed_since_then": "none", "neighbours_Å": "O 2.31, O 2.33, O 2.41, O 2.58", "guest's_Bader_charge_e": 1.73, "cell's_moment_μB": 0, "lowest_empty_level": {"over_the_film's_valence_edge_eV": 3.41, "share_on_the_guest": 0.61}, "film's_strain_energy_eV": 1.49, "atoms_within_3.6_Å_of_the_guest_xyz": "O 0.90 -0.39 -2.09; O -1.64 0.72 1.48; O -2.28 -0.45 -0.64; O 1.33 -2.18 -0.39; Si -2.82 -0.33 0.92; Si 2.10 -1.46 -1.66; O -0.45 3.11 1.07; Si -1.84 2.39 1.58; O -1.75 2.29 -1.87; Si -0.16 -0.63 -3.38; O -1.44 -1.47 -2.81; O -2.57 -1.78 1.57"}, "hops": [{"top_eV": 1.08, "neighbours_at_the_top_Å": "O 2.25, O 2.33, O 2.33, O 2.68", "next_site_eV": 0.91, "neighbours_there_Å": "O 2.37, O 2.56, O 2.61, O 2.64, O 2.67, O 2.70", "guest_moves_Å": 3.0, "film's_largest_move_Å": 0.5, "lesser_sites_passed": 2}, {"top_eV": 1.06, "neighbours_at_the_top_Å": "O 2.27, O 2.33, O 2.46, O 2.53, O 2.56, O 2.65", "next_site_eV": 0.59, "neighbours_there_Å": "O 2.32, O 2.36, O 2.42, O 2.43", "guest_moves_Å": 5.4, "film's_largest_move_Å": 0.7, "lesser_sites_passed": 3}, {"top_eV": 0.98, "top_is": "the highest point of a pull or a band, as no saddle converged", "neighbours_at_the_top_Å": "O 2.34, O 2.48, O 2.81, O 2.90", "next_site_eV": 0.47, "neighbours_there_Å": "O 2.38, O 2.40, O 2.45, O 2.51, O 2.54, O 2.63", "guest_moves_Å": 3.1, "film's_largest_move_Å": 0.6, "lesser_sites_passed": 1}, {"top_eV": 1.17, "neighbours_at_the_top_Å": "O 2.31, O 2.33, O 2.41, O 2.58", "next_site_eV": 0.81, "neighbours_there_Å": "O 2.42, O 2.44, O 2.44, O 2.52, O 2.54, O 2.67", "guest_moves_Å": 2.8, "film's_largest_move_Å": 0.4}], "film's_bonds_changed_at_the_end": "none", "lasting_change_in_the_film_eV": 0.0}}}, "run_times": ["further relaxations at one charge, in r²SCAN at the searches' cutoff, in our DFT code, 2 runs (109 atoms): 45 to 72 s each on one H100.", "a stretch of the search for hops, in r²SCAN at the searches' cutoff, in our DFT code, 2 runs (109 atoms): 557 to 713 s each on one H100.", "single points in r²SCAN, with the search for lower states, in our DFT code, 6 runs (108 to 109 atoms): 154 to 479 s each on 8 vCPUs (AMD EPYC 9755).", "single points in r²SCAN, then r²SCAN+rVV10, then PBEsol, with the search for lower states, in our DFT code, 6 runs (109 atoms): 94 to 138 s each on 8 vCPUs (AMD EPYC 9755).", "single points in HSE06, then DD-PBE0, with the search for lower states, in our DFT code, 6 runs (109 atoms): 14 to 23 s each on one H100.", "relaxations of the film with the guest taken out, in r²SCAN at the searches' cutoff, in our DFT code, 2 runs (108 atoms): 189 to 194 s each on 4 vCPUs (AMD EPYC 9755)."]}